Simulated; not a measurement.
{"formula": "Hf3Mn2Au", "space_group": "P4/mmm", "property": "altermagnetism and spin splitting", "method": {"name": "r²SCAN", "program": "dft", "known_error": "Its classing of a given order agreed with a second analysis for all 137 antiferromagnets in our tests, so it is as sure as the calculated order and structure."}, "notes": ["The values leave out spin–orbit coupling.", "The remaining notes are on the crystal's structure and ground state.", "r²SCAN can give a metal moments that are too large, or that the real one lacks, and can choose the wrong order.", "r²SCAN's large moments on Mn made several metals' volumes over 5% too large in our tests."], "structure": {"cell": {"a": 3.243, "c": 10.38}, "sites": [["Hf", "1a", 0, 0, 0], ["Hf", "2g", 0, 0, 0.3214], ["Mn", "2h", 0.5, 0.5, 0.1621], ["Au", "1d", 0.5, 0.5, 0.5]], "relaxed_in": "r²SCAN", "starting_structure": "a calculated one from the Alexandria database"}, "values": {"is_altermagnet": false, "largest_spin_moment_within_a_sphere_μB": 3.16}, "ground_state": {"method": "r²SCAN", "program": "dft", "energy_above_hull_meV_per_atom": 130, "magnetic_order": "antiferromagnetic"}, "notes_on_the_results": {"notes": ["In the calculated order, spins are parallel out to 6.49 Å, and opposed in all of the Mn–Mn pairs at 7.01 Å and in none at 7.25 Å. The real crystal's pattern can be another.", "It isn't an altermagnet, since a translation takes one spin's atoms to the other's, which makes the two spins' bands the same at every k-point. None of the orders that were searched is one."]}}